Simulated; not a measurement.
{"material": "amorphous Ta₉₂Nb₈ oxide", "family": "optical oxide films and glasses", "design": {"base": "Ta", "second": "Nb", "second_percent": 8, "third": null, "third_percent": 0, "fourth": null, "fourth_percent": 0}, "nominal_atomic_percent": {"Nb": 2.29, "O": 71.43, "Ta": 26.29}, "method": "One cell of this glass, which learned potentials quenched from the melt and DFT then relaxed. One cell's values scatter about the glass's. Springs kept the hot anions from pairing. So fast a quench leaves more disorder than a real glass has, and the composition may really crystallise or unmix. VASP then calculated the cells in r²SCAN+rVV10 at one k-point, without spin. A cell counts as relaxed if no force is over 0.15 eV/Å. A learned potential proposes how the ions follow a strain or a field, and directions in which it slides are pinned. That can leave one cell's modulus a fifth too high. The moduli are Voigt's averages, an upper bound. Neighbours are counted within 1.32 times the cation's usual distance to its three nearest anions, and their means are over the cations. The mean bond length averages each kind of bond's median. The formation energy is from the elements' crystals and molecules, whose runs had their own cutoff and k-meshes, with no correction. The electrons' responses are plain r²SCAN's. The spectrum is of independent electrons on a finer mesh, with the empty bands raised by HSE06's shift. Tauc's line is fitted where α is 30,000 to 200,000 per cm, and no gap is given where it ends well below the cells' lowest transitions. The index is at 633 nm, from ε∞ in a finite field, with that spectrum's dispersion.", "check_against_measurements": {"summary": "Against measurements on dense films and bulk glasses of oxides and oxynitrides, this method's mean error, and its root-mean-square error in a change, were: density 1% low and 5% (45 cases); Young's modulus 18% low and 21% (29 cases); index 1% high and 3% (34 cases); dielectric constant κ 3% low and 37% (76 cases); Tauc gap 13% low and 23% (31 cases, and 1 with no value). Over amorphous materials of all sorts, they were 1% high and 2% for 50 bond lengths, and 1% high and 13% for 53 coordination numbers. No formation energy or thermal conductivity was compared.", "properties": {"density": {"bar": "met", "least_change_taken_as_resolved": "12%"}, "Young's modulus": {"bar": "missed, with an error in a change of 21% (23% among films), against a bar of 11% and 64% for predicting no change", "least_change_taken_as_resolved": "26%"}, "refractive index": {"bar": "missed, with an error in a change of 4.1% among films, against a bar of 3.5% and 19% for predicting no change", "least_change_taken_as_resolved": "7%"}, "dielectric constant κ": {"bar": "missed, with an error in a change of 37% (45% among films), against a bar of 15% and 90% for predicting no change", "least_change_taken_as_resolved": "57%"}, "Tauc gap": {"bar": "missed, with an error in a change of 23%, against a bar of 9% and 39% for predicting no change", "least_change_taken_as_resolved": "26%"}, "mean bond length": {"bar": "missed, with an error in a change of 2.7% among films, against a bar of 2% and 22% for predicting no change", "least_change_taken_as_resolved": "4%"}, "mean coordination number": {"bar": "missed, with an error in a change of 13% (15% among films), against a bar of 10% and 69% for predicting no change", "least_change_taken_as_resolved": "17%"}}}, "atoms_in_the_cell": {"Nb": 2, "O": 70, "Ta": 26}, "density_g_per_cm3": 7.257, "mean_coordination": 5.679, "mean_bond_length_angstrom": 1.955, "formation_energy_ev_per_atom": -3.002, "static_dielectric_constant": 20.014, "refractive_index": 2.103, "tauc_gap_ev": 4.575, "electronic_dielectric_constant": 4.236, "hse06_gap_between_levels_at_gamma_ev": 4.421, "failures": ["It gave no elastic constants. They came out unstable, which this method's noise can cause."], "structure_from_the_learned_potential": {"cubic_cell_side_angstrom": 11.36, "positions_angstrom": {"Nb": [[1.706, 3.988, 10.005], [9.927, 4.457, 8.03]], "O": [[1.189, 1.926, 5.806], [5.293, 4.422, 6.042], [11.178, 10.025, 3.81], [6.073, 4.026, 0.517], [5.84, 3.071, 8.028], [5.201, 2.043, 2.399], [5.513, 8.227, 1.813], [1.449, 2.663, 3.242], [9.615, 4.297, 2.73], [3.539, 1.125, 4.082], [10.983, 9.076, 1.134], [8.587, 4.476, 9.364], [6.403, 8.989, 9.246], [5.582, 6.192, 4.221], [3.139, 1.196, 0.838], [8.988, 7.822, 8.485], [10.572, 0.543, 8.188], [7.412, 10.111, 7.034], [11.109, 6.245, 1.655], [11.276, 4.243, 9.544], [11.081, 7.102, 10.15], [4.442, 10.388, 10.92], [10.302, 1.206, 2.805], [2.218, 5.709, 10.132], [6.772, 8.723, 4.072], [8.59, 8.062, 5.879], [1.565, 10.326, 10.614], [3.208, 6.667, 3.245], [7.83, 1.862, 2.37], [6.117, 10.909, 2.904], [5.157, 11.228, 5.619], [10.241, 7.519, 3.832], [2.093, 3.512, 0.41], [3.24, 6.936, 5.873], [4.222, 6.229, 0.554], [7.966, 11.263, 9.236], [2.153, 0.267, 7.612], [8.245, 7.787, 2.068], [6.278, 7.253, 6.764], [1.08, 0.133, 1.608], [1.585, 7.692, 8.217], [3.844, 2.009, 6.547], [11.136, 2.598, 0.823], [8.581, 5.801, 0.709], [9.592, 10.654, 5.943], [8.308, 4.386, 6.717], [6.252, 5.817, 9.987], [6.507, 2.222, 4.865], [10.695, 6.033, 7.512], [7.988, 1.685, 6.955], [8.189, 5.929, 4.106], [4.116, 7.612, 9.418], [10.724, 2.981, 7.286], [7.064, 9.955, 0.345], [2.071, 3.143, 8.183], [10.24, 0.013, 0.115], [5.143, 0.145, 8.576], [8.37, 3.06, 0.29], [8.777, 10.303, 2.497], [3.779, 9.415, 7.21], [10.846, 9.578, 9.093], [0.88, 1.507, 9.742], [3.621, 3.966, 3.706], [3.229, 9.554, 1.983], [3.921, 3.909, 9.611], [2.163, 7.758, 0.602], [3.969, 5.69, 7.962], [2.815, 4.269, 5.987], [11.28, 8.504, 6.492], [6.221, 1.114, 11.061]], "Ta": [[3.749, 7.635, 1.77], [2.651, 2.632, 4.79], [11.326, 11.19, 10.035], [4.02, 3.743, 7.599], [7.049, 7.17, 4.95], [10.184, 8.989, 5.14], [6.483, 2.285, 1.099], [2.908, 10.726, 0.558], [9.525, 2.694, 1.861], [3.316, 7.625, 7.642], [5.451, 0.897, 3.984], [7.384, 8.423, 7.776], [10.57, 10.768, 2.2], [9.344, 6.344, 2.626], [4.342, 5.856, 10.071], [7.609, 4.803, 10.938], [4.043, 11.329, 7.149], [3.915, 5.531, 4.719], [0.842, 1.683, 7.662], [6.85, 3.263, 6.455], [0.349, 7.529, 0.493], [10.979, 7.831, 8.369], [7.1, 9.34, 2.158], [6.283, 10.734, 10.167], [8.734, 0.116, 7.479], [1.464, 2.056, 1.508]]}}, "structure_relaxed_by_dft": {"cubic_cell_side_angstrom": 11.121, "positions_angstrom": {"Nb": [[1.675, 4.259, 9.931], [9.78, 4.616, 7.985]], "O": [[1.097, 1.958, 5.682], [5.129, 4.466, 6.122], [0.043, 9.688, 3.732], [5.76, 3.99, 0.41], [5.618, 3.144, 8.087], [4.831, 1.739, 2.342], [5.506, 8.01, 2.49], [1.625, 2.369, 3.061], [9.545, 4.055, 2.488], [3.687, 0.936, 4.398], [10.739, 8.723, 1.07], [8.126, 3.963, 8.829], [6.606, 8.579, 9.55], [5.597, 6.218, 4.43], [2.883, 1.041, 0.296], [8.834, 6.639, 8.513], [10.329, 0.451, 7.698], [7.266, 9.542, 7.18], [10.956, 6.029, 1.185], [10.948, 4.501, 9.518], [10.904, 7.465, 9.607], [4.328, 9.891, 10.698], [9.973, 1.023, 2.708], [2.067, 6.061, 10.223], [7.58, 8.196, 4.301], [8.826, 7.572, 6.264], [1.212, 9.909, 10.196], [3.178, 6.413, 3.089], [7.383, 1.819, 2.458], [6.286, 10.534, 3.339], [5.611, 0.269, 5.806], [10.024, 7.206, 3.587], [2.018, 3.579, 0.466], [3.008, 6.853, 5.568], [4.371, 6.659, 0.463], [7.737, 0.021, 9.157], [2.177, 0.362, 7.54], [8.112, 7.516, 1.71], [6.26, 6.969, 6.875], [1.116, 11.09, 1.568], [1.401, 7.907, 7.794], [3.733, 2.099, 6.571], [10.838, 2.394, 0.699], [8.414, 5.458, 0.384], [8.968, 10.468, 5.53], [7.976, 4.782, 6.311], [6.11, 5.82, 9.548], [6.422, 2.583, 4.856], [10.82, 5.88, 7.042], [7.828, 1.697, 6.929], [7.98, 5.559, 3.655], [4.053, 7.848, 8.951], [10.427, 3.092, 7.289], [6.91, 9.935, 0.684], [1.926, 3.184, 8.243], [9.842, 10.968, 0.119], [5.017, 11.042, 8.493], [7.98, 2.777, 0.207], [8.827, 9.756, 2.897], [3.698, 9.394, 6.558], [9.655, 9.392, 8.436], [0.493, 1.307, 9.546], [3.748, 3.783, 3.684], [3.392, 9.642, 2.121], [3.721, 4.212, 9.563], [2.247, 8.14, 0.647], [3.557, 5.791, 7.816], [2.686, 4.217, 5.851], [10.965, 8.699, 6.062], [5.808, 1.064, 10.828]], "Ta": [[3.767, 7.716, 1.93], [2.665, 2.501, 4.723], [10.731, 10.74, 9.665], [3.862, 3.816, 7.544], [7.323, 6.501, 5.14], [9.624, 8.836, 4.697], [6.088, 2.241, 1.062], [2.735, 10.25, 0.417], [9.204, 2.446, 1.732], [3.106, 7.712, 7.224], [5.654, 1.015, 3.996], [7.411, 7.849, 8.013], [10.499, 10.351, 2.137], [9.242, 6.095, 2.27], [4.25, 6.175, 9.773], [7.304, 4.536, 10.453], [4.094, 0.092, 6.944], [3.906, 5.404, 4.667], [0.786, 1.643, 7.548], [6.812, 3.289, 6.57], [0.545, 7.394, 0.139], [10.531, 7.7, 7.636], [7.097, 9.044, 2.322], [6.203, 10.422, 10.039], [8.454, 11.045, 7.273], [1.439, 1.904, 1.291]]}}, "run_times": ["melt and quench on the learned potential PET-MAD-S 1.6 (with VASP's single points, to correct its pressure), 6 runs (98 atoms): 4,199 to 7,758 s each on 4 vCPUs (AMD EPYC, Intel Xeon).", "r²SCAN+rVV10 relaxation in VASP, 6 runs (98 atoms): 755 to 2,480 s each on 16 vCPUs (AMD EPYC, Intel Xeon).", "r²SCAN response to a field in VASP, 4 runs (98 atoms): 1,616 to 2,881 s each on 16 vCPUs (AMD EPYC, Intel Xeon).", "r²SCAN+rVV10 force constants in VASP, 4 runs (98 atoms): 518 to 1,054 s each on 16 vCPUs (AMD EPYC, Intel Xeon).", "r²SCAN+rVV10 elastic constants in VASP, 5 runs (98 atoms): 832 to 1,442 s each on 16 vCPUs (AMD EPYC, Intel Xeon).", "HSE06 levels in VASP, 4 runs (98 atoms): 259 to 355 s each on 16 vCPUs (AMD EPYC, Intel Xeon).", "r²SCAN optical spectrum in VASP, 4 runs (98 atoms): 523 to 1,082 s each on 16 vCPUs (AMD EPYC, Intel Xeon).", "r²SCAN+rVV10 elastic constants in VASP, with no result: 1,549 s on 16 vCPUs (AMD EPYC)."]}